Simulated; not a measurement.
{"step": "acac* + HCOOH* → Hacac* + HCOO*", "abbreviations": {"Hacac": "acetylacetone (enol), C5H8O2", "acac": "acetylacetonate, C5H7O2"}, "face": "Ru(0001)", "about": "Part of a network of reactions for the thermal atomic layer deposition of Ru on itself. The slab was cut from the crystal at rev-vdW-DF2's lattice (a = 2.711, c = 4.276 Å), and is 6.4 Å thick, with its lowest 50% of atoms held. In rev-vdW-DF2's tests of this slab with Cl, CO and an adatom, a finer k-mesh than the energies' moved an energy of adsorption by up to 0.01 eV (0.5%), a wider cell (where the site was the same) by 0.01 eV (0.6%), and more held layers by 0.07 eV (3.3%), where the percentages are of those energies' mean size.", "method": "Plane-wave PAW DFT in our DFT code. rev-vdW-DF2 made the structures and vibrations, from starts that learned potentials proposed, and r²SCAN+rVV10, optB88-vdW and RPBE are single points on those structures. optB88-vdW is close kin to rev-vdW-DF2, so their agreement shows little, and RPBE has no dispersion, so it binds large fragments too weakly. A star marks what is adsorbed. Each fragment is alone in its cell on a clean face, where a film that grows is crowded and rough. Energies are electronic, with no zero-point energy unless they say so. The slab is Ru100, with its lowest 50 atoms held, in a cell of 1.59 nm² by 25 Å, with a dipole correction. Its k-mesh is 2×2 shifted for structures and 3×3 shifted for energies, which are extrapolated from a Gaussian smearing of 0.2 eV. Each energy had a search for lower electronic states. rev-vdW-DF2's also tested for a magnet, and the other methods have spin only where it found one. Wavenumbers are with the slab held still, so by the reduced mass the stretch of a bond to one of its atoms is too low, by up to about half where that atom is much the lighter. Reactants and products are each at their lowest found, and apart, from runs that aren't among those timed here. Atoms count as bonded within 1.22 times the sum of their covalent radii plus 0.1 Å, and hollows of different stacking aren't told apart.", "search": "The learned potential PET-MAD began 18 scans and 40 guesses with the bonds half made, and refined the lowest, which it also tried at 24 other places. Another learned potential climbed from 32 copies of the lowest tops. DFT tried 4 of the lowest paths, and a lower one may exist. Moves between sites and conformers are taken to be faster than the step. One calculator jumped between all these structures, which is the likely cause of any warning on its trajectory's energy.", "known_errors": ["Against 15 barriers of small molecules on Ru, Rh, Ir and NiAl, derived from measurements (three are those of functionals that match molecular beams, one of them RPBE), the mean absolute error was 0.41 eV (46% of the mean size) in rev-vdW-DF2, 0.50 (55%) in r²SCAN+rVV10, 0.35 (39%) in optB88-vdW and 0.16 (18%) in RPBE. On average rev-vdW-DF2 put the 7 from the gas 0.56 eV (77%) too low, the 5 splittings on the surface 0.29 eV (31%) too low and the 3 recombinations 0.28 eV (22%) too high. In rev-vdW-DF2, 29 differences between them of over 0.2 eV (0.87 on average) were 58% off, and 86% had the right sign. So rev-vdW-DF2 missed our pass mark (0.2 eV and 25%, with differences under 50% off and 85% right in sign). RPBE met it. Trends between faces are barely tested. No measured case had a halogen, a precursor or a large ligand, or was on Mo or a silicide.", "A random 162 steps were searched again on PET-MAD alone, about three times as hard and from another seed. In rev-vdW-DF2 its top was over 0.1 eV lower (about 14% of a typical barrier) in 24, and that much higher in 11. Only 10 of the lower ones were converged saddles that lead to the products, and those were at most 0.5 eV lower.", "As a test of the program alone, VASP made r²SCAN+rVV10 single points on the same structures for 1099 steps of smaller fragments without spin. Its barriers differed from our DFT code's by a mean 0.004 eV (0.6% of their mean size), and by at most 0.03."], "outcome": "The top is a saddle that was converged on DFT's forces, with a negative curvature along its mode. DFT relaxations from its two sides gave the structures before and after it. Those could stop at 0.05 eV/Å, so either may be a shelf and no true minimum.", "top_above_the_reactants_eV": {"rev-vdW-DF2": 0.04, "r²SCAN+rVV10": -0.15, "optB88-vdW": 0.1, "RPBE": 0.43, "range": "0.58 eV, 322% of their mean size (0.25 eV without RPBE)"}, "reaction_energy_eV": {"rev-vdW-DF2": -0.49, "r²SCAN+rVV10": -0.56, "optB88-vdW": -0.51, "RPBE": -0.38, "range": "0.18 eV, 37% of their mean size (0.07 eV without RPBE)", "signs": "agree"}, "rates": {"about": "By transition-state theory, at kT/h over the highest in free energy of the top and the two sides, with no tunnelling, diffusion or count of equivalent paths. Where two fragments meet, a constant is per site, and is to be multiplied by both coverages. The adsorbate's atoms vibrate harmonically on a rigid slab, with imaginary modes and those under 50 cm⁻¹ raised to that, which understates the entropy of what is loosely bound.", "°C": [200, 300, 400], "forward": {"rev-vdW-DF2_zero_point_change_to_the_top_eV": -0.15, "rev-vdW-DF2_prefactor_over_the_top_at_300_°C_per_s": "1.5e+12", "log10_rate_constant_per_s": {"rev-vdW-DF2": [13.0, 13.1, 13.0], "r²SCAN+rVV10": [13.0, 13.1, 13.1], "optB88-vdW": [12.7, 12.6, 12.6], "RPBE": [9.2, 9.7, 10.1], "range": [3.8, 3.4, 3.0], "range_without_RPBE": [0.3, 0.5, 0.5]}}, "backward": {"rev-vdW-DF2_zero_point_change_to_the_top_eV": -0.17, "rev-vdW-DF2_prefactor_over_the_top_at_300_°C_per_s": "5.2e+12", "log10_rate_constant_per_s": {"rev-vdW-DF2": [8.5, 9.5, 10.0], "r²SCAN+rVV10": [7.7, 8.9, 9.7], "optB88-vdW": [8.0, 8.8, 9.5], "RPBE": [5.9, 7.1, 8.0], "range": [2.6, 2.4, 2.0], "range_without_RPBE": [0.8, 0.7, 0.5]}}}, "in_rev-vdW-DF2": {"apart": {"acac*": "C to 1 Ru (×2); O to 2 Ru (×2); C to 2 Ru", "HCOOH*": "O to 1 Ru", "Hacac*": "C to 1 Ru (×3); O to 1 Ru (×2)", "HCOO*": "O to 1 Ru (×2)"}, "along_the_path": {"before": {"eV_against_the_top_on_the_structures_mesh": -0.01, "parting_O18–H19_Å": 1.05, "forming_O14–H19_Å": 1.53, "bonded": "H to 1 Ru (×2); O to 1 Ru (×4); C to 1 Ru"}, "top": {"eV_against_the_top_on_the_structures_mesh": 0.0, "parting_O18–H19_Å": 1.15, "forming_O14–H19_Å": 1.32, "bonded": "C to 1 Ru (×2); H to 1 Ru; O to 1 Ru (×4)"}, "after": {"eV_against_the_top_on_the_structures_mesh": -0.64, "parting_O18–H19_Å": 2.45, "forming_O14–H19_Å": 1.02, "bonded": "C to 1 Ru (×4); H to 1 Ru; O to 1 Ru (×4)"}}, "at_the_top": {"bonds_to_the_slab_Å": {"C1–Ru(s)": [2.54], "H4–Ru(s)": [1.89], "O6–Ru(s)": [2.06], "C7–Ru(s)": [2.22], "O14–Ru(s)": [2.15], "O15–Ru(s)": [2.25], "O18–Ru(s)": [2.19]}, "own_bonds_Å": {"C1–H4": 1.17, "C1–C5": 1.5, "C5–O6": 1.32, "C5–C7": 1.45, "C7–C9": 1.43, "C9–C10": 1.5, "C10–H12": 1.14, "C9–O14": 1.35, "O15–C16": 1.23, "C16–O18": 1.32, "O18–H19": 1.15}, "bader_charge_e": -0.91, "bader_charges_e": {"C1": -0.06, "C5": 0.64, "O6": -1.07, "C7": -0.12, "C9": 0.55, "C10": -0.02, "O14": -1.12, "O15": -1.12, "C16": 1.54, "O18": -1.14}, "work_function_eV": {"clean": 5.29, "with_it": 4.14}, "d_band_centre_of_the_bonded_atoms_when_clean_eV": -1.46, "largest_move_of_a_slab_atom_Å": 0.08, "wavenumbers_cm-1": "573i 78 90 108 118 146 152 193 203 222 232 248 266 278 301 316 334 361 395 447 483 499 576 612 769 788 872 906 928 945 962 986 1007 1114 1174 1181 1225 1252 1283 1321 1329 1336 1376 1387 1427 1441 1473 1523 1596 2101 2447 2935 2956 2972 3048 3050 3065", "structure_Å": "C1 0.00 0.00 2.59; H2 0.96 -0.28 3.03; H3 -0.83 -0.19 3.29; H4 -0.26 -0.84 1.81; C5 -0.05 1.43 2.15; O6 -1.23 2.01 2.05; C7 1.15 2.22 2.26; H8 2.03 1.73 2.69; C9 1.20 3.65 2.23; C10 2.44 4.34 2.69; H11 3.26 3.64 2.93; H12 2.84 5.14 1.98; H13 2.20 4.96 3.57; O14 0.13 4.46 2.13; O15 -3.55 6.54 2.26; C16 -2.77 5.74 2.77; H17 -2.46 5.85 3.83; O18 -2.27 4.70 2.14; H19 -1.17 4.39 2.33; Ru(s) 0.13 -0.22 0.07; Ru(s) -1.28 2.15 -0.01; Ru(s) 1.49 2.19 0.07; Ru(s) 0.12 4.58 -0.01; Ru(s) -3.94 6.86 0.06; Ru(s) -2.60 4.53 -0.02"}}, "notes": ["Whatever has over nine atoms other than H is in a wider cell than the rest. Each energy is taken against its own cell's clean slab.", "In r²SCAN+rVV10 the top lies below the reactants or the products, so the barrier is only the rise to the higher of those."], "run_times": ["a search for a fragment's poses with the learned potential PET-MAD (114 atoms): 731 s on 16 vCPUs (AMD EPYC).", "a search for a step's saddles with the learned potential PET-MAD (119 atoms): 3,450 s on 16 vCPUs (AMD EPYC).", "rev-vdW-DF2 search for a saddle and its ends in our DFT code, with the learned potential PET-MAD choosing the steps, 2 runs (119 atoms): 1,135 to 2,279 s each on 16 vCPUs (AMD EPYC).", "rev-vdW-DF2 relaxation of a slab in our DFT code (100 atoms): 82 s on 16 vCPUs (AMD EPYC).", "rev-vdW-DF2 single point on a slab in our DFT code, with a search for lower electronic states, 3 runs (100 to 119 atoms): 47 to 1,191 s each on 16 vCPUs (AMD EPYC).", "r²SCAN+rVV10 single point on a slab in our DFT code, with a search for lower electronic states, 2 runs (100 to 119 atoms): 266 to 476 s each on 16 vCPUs (AMD EPYC).", "optB88-vdW single point on a slab in our DFT code, with a search for lower electronic states, 2 runs (100 to 119 atoms): 78 to 188 s each on 16 vCPUs (AMD EPYC).", "RPBE single point on a slab in our DFT code, with a search for lower electronic states, 2 runs (100 to 119 atoms): 54 to 138 s each on 16 vCPUs (AMD EPYC).", "searches for saddles and their ends with a learned potential, and not DFT (119 atoms): 26 s on one shared H100.", "rev-vdW-DF2 force constants of an adsorbate by finite differences in our DFT code, 4 runs (119 atoms): 1,089 to 1,597 s each on 16 vCPUs (AMD EPYC)."]}